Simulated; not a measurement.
{"formula": "Ti3VS6", "space_group": "R-3", "property": "altermagnetism and spin splitting", "method": {"name": "r²SCAN", "program": "dft", "known_error": "Its classing of a given order agreed with a second analysis for all 137 antiferromagnets in our tests, so it is as sure as the calculated order and structure."}, "notes": ["The remaining notes are on the crystal's structure and ground state.", "Without a U, r²SCAN can turn an insulating sulfide or selenide with moments into a metal, as r²SCAN did GaV₄S₈ in our tests, though most such metals had no gap in HSE06 either.", "r²SCAN can give a metal moments that are too large, or that the real one lacks, and can choose the wrong order."], "caution": "The crystal's structure or ground state is in some doubt; see the notes after the results.", "structure": {"cell": {"a": 5.921, "c": 17.581}, "sites": [["Ti", "3a", 0, 0, 0], ["Ti", "6c", 0, 0, 0.3298], ["V", "3b", 0, 0, 0.5], ["S", "18f", 0.003, 0.3381, 0.2509]], "relaxed_in": "r²SCAN", "starting_structure": "a calculated one from the Materials Project"}, "values": {"is_altermagnet": false, "largest_spin_moment_within_a_sphere_μB": 1.99}, "ground_state": {"method": "r²SCAN", "program": "dft", "energy_above_hull_meV_per_atom": 0, "magnetic_order": "antiferromagnetic"}, "notes_on_the_results": {"notes": ["In the calculated order, spins are opposed in 2/3 of the V–V pairs at 5.92 Å and in 2/3 at 6.78 Å. The real crystal's pattern can be another.", "It isn't an altermagnet, since a translation takes one spin's atoms to the other's, which makes the two spins' bands the same at every k-point. None of the orders that were searched is one.", "The remaining notes are on the crystal's structure and ground state.", "In its magnetic order, a distortion strains the crystal by up to 0.3% and shifts atoms by up to 0.03 Å, which is averaged out in the structure that is given."]}}